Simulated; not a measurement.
{"formula": "Sr2ZnSb2", "space_group": "Cmc2_1", "property": "piezoelectric response", "method": {"name": "r²SCAN+rVV10, from the Berry phases and stresses of strained cells, the Born charges and the vibrations at Γ, at 0 K, with the response to a field in r²SCAN", "program": "dft", "known_error": "In our tests of r²SCAN on three crystals like wurtzite, d₃₃ was 2 to 20% from the measured one, and a soft crystal's coefficients, or those whose electrons' and atoms' parts largely cancel, can be much further off."}, "notes": ["The coefficients are the independent ones of one domain, in Voigt's notation, with x along a and y in the plane of a and b. e is for a held strain, and d for a free crystal. Both change sign in the inverted crystal.", "The values leave out spin–orbit coupling.", "The remaining notes are on the crystal's structure and ground state.", "Without spin–orbit coupling, a narrow gap in r²SCAN+rVV10 of a compound of Sb, Te, Hg or Tl can be too wide as well as too narrow.", "With spin–orbit coupling a gap in r²SCAN+rVV10 is usually too narrow, so it needn't be nearer the real one than the gap without."], "values": {"largest_longitudinal_e_C_per_m2": 0.91, "largest_longitudinal_d_pC_per_N": 41.4, "largest_shear_d_pC_per_N": 52.0, "size_of_hydrostatic_d_pC_per_N": 11.8, "largest_longitudinal_g_mV_m_per_N": 205, "largest_thickness_coupling_k2_percent": 11.7, "largest_shear_thickness_coupling_k2_percent": 18.4, "largest_clamped_film_e31f_C_per_m2": 1.15, "largest_harvesting_figure_GPa": 7.7, "e_C_per_m2": {"e15": -0.05, "e24": -0.26, "e31": -0.13, "e32": -0.55, "e33": 0.91}, "d_pC_per_N": {"d15": -1.5, "d24": -14.4, "d31": -7.2, "d32": -22.3, "d33": 41.4}, "elastic_constants_GPa": {"C11": 87.3, "C12": 28.7, "C13": 27.5, "C22": 65.7, "C23": 27.2, "C33": 41.5, "C44": 18.0, "C55": 30.1, "C66": 35.0}}, "structure": {"cell": {"a": 4.641, "b": 17.442, "c": 7.847}, "sites": [["Sr", "4a", 0, 0.0257, 0], ["Sr", "4a", 0, 0.2072, 0.3169], ["Zn", "4a", 0, 0.4117, 0.1493], ["Sb", "4a", 0, 0.1641, 0.7284], ["Sb", "4a", 0, 0.4339, 0.7873]], "relaxed_in": "r²SCAN+rVV10", "starting_structure": "a calculated one from the Open Quantum Materials Database"}, "ground_state": {"method": "r²SCAN+rVV10", "program": "dft", "energy_above_hull_meV_per_atom": 23, "magnetic_order": "none"}, "notes_on_the_results": {"notes": ["The longitudinal e is largest in size along c, at +0.91 C/m². Of that, +0.29 comes from the electrons with the atoms held, and +0.62 from the atoms' shifts.", "A plate's most nearly longitudinal thickness vibration has a coupling k² of up to 11.7%, with the plate's normal along c. Along it, the static permittivity with the cell held is 17.0, and the stiffness against stretching is 41 GPa. A shear thickness vibration's k² is up to 18.4%, with the normal along (x, y, z) = (0.00, 0.52, 0.85). Its motion is along (x, y, z) = (0.00, 0.76, −0.65), with an e of 0.66 C/m² in size and a stiffness at zero field of 12.8 GPa. The static permittivity along that normal is 16.9.", "In a film that its substrate holds in the plane, the transverse coefficient e₃₁,f, which is the charge on its faces for a stretch in the plane, is up to 1.15 C/m² in size, with the film's normal along c. With that normal, e₃₁,f is −1.15 C/m² for a stretch along (x, y, z) = (0.00, 1.00, 0.00), against −0.74 for one across that. Of the −1.15, −0.25 comes from the electrons with the atoms held, and −0.90 from the atoms' shifts. The harvesting figure e₃₁,f²/ε is up to 7.7 GPa, with the normal along c, where the film's relative permittivity is 19.3.", "In size, the largest longitudinal d is 41.4 pC/N, along c. The largest voltage coefficient g of a plate with electrodes on its faces, which is d over the free crystal's permittivity, both along its normal, is 205 mV m/N, along c. The largest shear coefficient of any cut is 52.0 pC/N in size, with the field along (x, y, z) = (0.00, 0.55, 0.84), and the shear in a plane that contains the field. The hydrostatic coefficient, which is the polarisation that an equal pressure on all sides gives, is 11.8 pC/N in size. For a field along the polar axis, in whichever sense gives the larger result, the least of the three principal strain coefficients is −22.3 pC/N.", "The remaining notes are on the crystal's structure and ground state.", "The crystal lies 23 meV per atom above another structure of this formula, one built by analogy with a form of Ba₂ZnSb₂, in space group Ibam."]}, "run_times": {"this_property": ["r²SCAN+rVV10 finite-difference Γ-point phonons with their ground state (10 atoms, 80 k-points): 2.7 min on 16 vCPUs (Intel Xeon).", "r²SCAN DFPT permittivity and Born charges with their ground state (10 atoms, 80 k-points, 640-point k-mesh for the density and further k-points of its own for the field's response): 3.0 min on 16 vCPUs (Intel Xeon).", "r²SCAN+rVV10 single point with Berry-phase polarisation, 7 runs (10 atoms, 600 k-points): 32 to 86 s each on 16 vCPUs (Intel Xeon), summing to 7.4 min.", "Together these used 3.5 vCPU-hours."]}}